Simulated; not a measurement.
{"film": "amorphous InGaZnO₄", "defect": "one added H", "method": "Plane-wave PAW DFT in VASP 6.6.1, with the potentials In_d, Ga_d_GW, Zn, O and H, at 450 eV, in a periodic amorphous cell of about 72 metal atoms, made self-consistent at the one k-point (¼, ¼, ¼). Each run begins with a rough one in PBEsol, which in a charged cell gives a BRMIX warning, as it starts from neutral atoms. Every run is a single point at a structure that r²SCAN relaxed in our DFT code, in a cell that a learned potential had quenched. A defect's structure is a minimum from a search about one site. It needn't be the lowest there, nor its charge the stable one. The cell has one defect for about 100 O, and a uniform background cancels any charge. Its O are matched to the perfect film's by the least movement, which also names any vacant site, and a distance from the defect is from the nearest of that site and its H. The O K edge is the absorption of X-rays by one O's 1s electron, in the dipole approximation, as the mean of three polarisations. The cell is made self-consistent, without spin, with a whole 1s electron or half of one taken from that O and from the cell, in the meta-GGA r²SCAN or LAK. With that density held, the empty levels are found at four special k-points. A line's energy is its level, plus the cost in total energy of the whole hole in the same functional, plus one constant for each method, which puts crystalline ZnO's highest peak at 537.6 eV, the median of seven published spectra, which span 1.1 eV. Lines are Gaussians, 1 eV wide at half height, and there are no vibrations or excitations of a second electron. Everything is for 528 to 548 eV. The edge is where the cross-section first reaches 0.25 Mb, the mean energy is weighted by it, and a peak is a maximum that stands out by 3% of the highest. An initial-state shift is the depth of r²SCAN's 1s level with no hole, less the mean in the perfect cell. For that, the levels of the half of the atoms that lie furthest from the defect are aligned with the perfect cell's. The O is the hydroxyl's, or at a vacancy the one within 4 Å whose level the vacancy changes most, up or down. It's compared with the O at the same site of the perfect film. A film's spectrum would be the mean over all its O. The initial-state shifts aren't corrected for the charged defect's periodic images or background. In, Ga and Zn count as bonded to O within 2.65, 2.35 and 2.5 Å, and to H within 2.45, 2.2 and 2.25, and H to O within 1.3.", "film's_making": "The film is modelled by 8 cubic, periodic and stoichiometric cells of 168 atoms, with no surface and no hydrogen of their own. A learned potential cooled each from a melt, at 10 K/ps from 1,900 to 700 K, at no pressure. r²SCAN relaxed the cells to zero pressure, though a cube keeps a shear stress of about 1 GPa, and aged them: it put a vacancy (neutral, and +2) or a proton at each O, or a hydride beside each metal atom, relaxed, undid that and relaxed again, and kept any form that was over 0.04 eV lower with no O–O or metal–metal bond. A wider search can still find lower ones. A sputtered or ALD film isn't made so, and its structure may differ.", "known_errors": "At three sites in r²SCAN with a whole hole, a 3×3×3 mesh in place of the four k-points changed the cross-section by 1% on average, and moved the edge and peaks by at most 0.1 eV, though a faint peak can come or go. No larger cell was tried, and no second code has repeated a spectrum.", "lab_check": "Six measured peaks of crystalline β-Ga₂O₃, In₂O₃ and Mg(OH)₂ were compared with our nearest ones. On the scale that we had fixed beforehand, from the highest peaks of ZnO and MgO, r²SCAN's with a whole hole were 1.0 eV off on average, or 30% of the peaks' spacing, which misses our bar of 15%. That matched different peaks of MgO, so after seeing the spectra we set the scale here on ZnO alone. On it the miss is 0.5 eV (15%) with a whole hole in either functional, which is no fresh test. Half a hole does as well on the oxides, but gives no separate first peak in the hydroxide. The heights weren't checked, and we found no measured spectrum of a film like these or of a defect.", "series": "O K edges: added H atoms in amorphous InGaZnO₄", "cell": {"name": "cell 5, site 92", "atoms_with_no_defect": "In24 Ga24 Zn24 O96", "side_Å": 12.84, "film's_density_g/cm³": 5.84}, "charge": "+1", "hydrogen_is": "a hydroxyl", "atoms_within_4_Å_of_the_defect_or_described_below,_by_their_numbers_in_this_cell,_xyz_in_Å": "H 168: 0.00 0.00 0.00; O 136: -0.16 -0.96 0.05; O 143: 0.62 1.60 0.88; Ga 31: -0.10 -1.18 1.96; Zn 65: 2.18 0.37 0.93; O 92: -0.68 1.17 -2.07; Zn 53: 1.38 -1.98 -1.07; In 12: -0.46 2.70 -0.54; In 4: -2.46 0.18 -1.37; O 166: -2.36 1.84 0.13; O 72: 1.51 -0.52 2.55; O 120: -1.53 -0.24 2.62; O 123: 2.84 -1.28 0.07; O 77: 0.40 -1.42 -2.86; Ga 32: 0.38 0.35 -3.34; Zn 70: -2.95 0.61 1.60; O 99: -3.64 -0.62 0.14; O 98: -0.13 -3.06 2.07; O 140: 3.44 1.39 -0.19; In 1: 0.92 3.10 2.23; O 164: -2.16 -3.13 -1.16", "about_this_form": ["The film doesn't go back once this defect is undone, so its changes include a lasting rearrangement."], "O": "atom 136", "is": "a hydroxyl's O", "neighbours_(and_how_many_O_each_metal_has)": "Ga at 1.92 Å (4 O), Zn at 2.16 Å (5 O); H at 0.975 Å", "from_the_defect_Å": 0.97, "in_the_perfect_film": "Ga at 1.83 Å (4 O), Zn at 2.07 Å (5 O), In at 2.25 Å (6 O)", "moved_from_there_Å": 0.41, "initial-state_shift_in_r²SCAN_eV": 0.54, "of_which_the_change_from_the_perfect_film_eV": 0.87, "absorption_in_the_perfect_film": {"cross-section_in_Mb_at_every_0.5_eV_from_528_eV": {"r²SCAN, whole hole": "0.00 0.00 0.00 0.00 0.01 0.03 0.09 0.21 0.42 0.73 1.05 1.18 1.08 0.91 0.80 0.72 0.63 0.54 0.52 0.54 0.56 0.55 0.55 0.59 0.64 0.66 0.59 0.50 0.43 0.39 0.34 0.30 0.28 0.28 0.28 0.30 0.32 0.33 0.30 0.28 0.29", "r²SCAN, half a hole": "0.00 0.00 0.00 0.01 0.03 0.06 0.13 0.23 0.38 0.60 0.86 1.12 1.24 1.12 0.96 0.90 0.79 0.71 0.71 0.72 0.71 0.66 0.66 0.72 0.82 0.84 0.73 0.62 0.57 0.49 0.41 0.37 0.34 0.33 0.33 0.36 0.38 0.34 0.31 0.30 0.33", "LAK, whole hole": "0.00 0.00 0.00 0.00 0.01 0.04 0.10 0.22 0.42 0.73 1.07 1.18 1.04 0.86 0.79 0.71 0.62 0.52 0.50 0.53 0.54 0.54 0.55 0.58 0.62 0.63 0.57 0.49 0.42 0.38 0.33 0.29 0.27 0.27 0.27 0.29 0.32 0.33 0.29 0.27 0.29"}, "peaks_in_eV_(and_Mb)": {"r²SCAN, whole hole": "533.5 (1.18), 540.3 (0.66), 546.4 (0.33)", "r²SCAN, half a hole": "534.0 (1.24), 540.3 (0.85), 545.9 (0.38)", "LAK, whole hole": "533.4 (1.19), 540.3 (0.63), 546.4 (0.33)"}, "edge_eV": {"r²SCAN, whole hole": 531.61, "r²SCAN, half a hole": 531.57, "LAK, whole hole": 531.6}, "mean_energy_eV": {"r²SCAN, whole hole": 538.05, "r²SCAN, half a hole": 538.26, "LAK, whole hole": 538.01}}, "absorption_with_the_defect": {"cross-section_in_Mb_at_every_0.5_eV_from_528_eV": {"r²SCAN, whole hole": "0.00 0.00 0.00 0.00 0.00 0.00 0.00 0.00 0.02 0.05 0.13 0.27 0.52 0.77 0.88 0.94 1.09 1.26 1.27 1.15 1.06 0.98 0.88 0.80 0.76 0.65 0.55 0.51 0.52 0.55 0.53 0.45 0.41 0.37 0.33 0.32 0.34 0.35 0.32 0.28 0.28", "r²SCAN, half a hole": "0.00 0.00 0.00 0.00 0.00 0.00 0.00 0.01 0.03 0.07 0.14 0.27 0.43 0.55 0.60 0.66 0.78 0.93 1.03 1.09 1.08 1.14 1.20 1.22 1.10 0.94 0.84 0.79 0.80 0.81 0.72 0.64 0.57 0.49 0.42 0.41 0.42 0.38 0.34 0.34 0.33", "LAK, whole hole": "0.00 0.00 0.00 0.00 0.00 0.00 0.00 0.00 0.02 0.05 0.12 0.26 0.49 0.75 0.87 0.95 1.10 1.23 1.25 1.15 1.08 0.97 0.85 0.76 0.75 0.67 0.56 0.49 0.51 0.54 0.53 0.46 0.41 0.37 0.33 0.32 0.33 0.34 0.32 0.28 0.28"}, "peaks_in_eV_(and_Mb)": {"r²SCAN, whole hole": "536.7 (1.30), 542.6 (0.55)", "r²SCAN, half a hole": "539.4 (1.23)", "LAK, whole hole": "536.8 (1.27), 542.7 (0.54)"}, "edge_eV": {"r²SCAN, whole hole": 533.44, "r²SCAN, half a hole": 533.44, "LAK, whole hole": 533.48}, "mean_energy_eV": {"r²SCAN, whole hole": 539.19, "r²SCAN, half a hole": 539.89, "LAK, whole hole": 539.21}}, "change_from_the_perfect_film_eV": {"edge": {"r²SCAN, whole hole": 1.83, "r²SCAN, half a hole": 1.87, "LAK, whole hole": 1.88}, "mean energy": {"r²SCAN, whole hole": 1.14, "r²SCAN, half a hole": 1.63, "LAK, whole hole": 1.19}}, "run_times": ["r²SCAN ground state, with core levels and field gradients, in VASP, 2 runs (168 to 169 atoms): 502 to 997 s each on 16 vCPUs (AMD EPYC, Intel Xeon).", "r²SCAN single point with a core hole, and its absorption at that density, in VASP, 2 runs (168 to 169 atoms): 1,382 to 1,976 s each on 16 vCPUs (AMD EPYC, Intel Xeon).", "r²SCAN single point with half a core hole, and its absorption at that density, in VASP, 2 runs (168 to 169 atoms): 2,199 to 2,856 s each on 16 vCPUs (AMD EPYC).", "LAK single point with a core hole, and its absorption at that density, in VASP, 2 runs (168 to 169 atoms): 1,708 to 2,122 s each on 16 vCPUs (Intel Xeon).", "LAK ground state, with core levels and field gradients, in VASP, 2 runs (168 to 169 atoms): 606 to 2,066 s each on 16 vCPUs (AMD EPYC, Intel Xeon)."]}